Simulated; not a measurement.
{"formula": "CoSb3", "space_group": "Im-3", "property": "sound speeds, the Debye temperature, and rough estimates of the thermal conductivity", "method": {"name": "Christoffel's equation for sound, starting from the crystal as relaxed in PBE", "program": "dft", "run_in": "PBE", "by_quantity": ["Debye temperature, longitudinal speed of sound, transverse speed of sound: PBE, from the elastic constants"], "in_general": "The elastic constants, from strained cells in the ground state's own method, give the speeds and the Debye temperature. Cahill's model gives the conductivity of a glass, and Slack's formula a rough one for the crystal, with no scattering calculated and the anharmonicity guessed from Poisson's ratio. In our test on 51 measured crystals, with r²SCAN's elastic constants, Slack's was typically off by a factor of 2.6, either way. The ground state's own program gives the stresses. Our own scripts fit the elastic constants to them, and apply the published formulas."}, "values": {"longitudinal_sound_speed_of_a_polycrystal_in_km/s": 4.67, "shear_sound_speed_of_a_polycrystal_in_km/s": 2.79, "Debye_mean_of_the_sound_speeds_in_km/s": 3.08, "highest_sound_speed_in_any_direction_in_km/s": 4.94, "lowest_sound_speed_in_any_direction_in_km/s": 2.58, "acoustic_impedance_of_a_polycrystal_in_MRayl": 34.7, "Debye_temperature_from_the_elastic_constants_in_K": 319, "least_lattice_thermal_conductivity_at_300_K_by_Cahill's_model_in_W/(m_K)": 0.65, "lattice_thermal_conductivity_at_300_K_by_Slack's_formula_in_W/(m_K)": 8.9}, "structure": {"cell": {"a": 9.117}, "sites": [["Co", "8c", 0.25, 0.25, 0.25], ["Sb", "24g", 0, 0.1593, 0.3336]], "relaxed_in": "PBE", "starting_structure": "a measured one from the Crystallography Open Database"}, "notes_on_the_results": {"notes": ["Sound, from the elastic constants by the DFT code's PBE: in a polycrystal 4.67 km/s lengthwise and 2.79 in shear, from a bulk modulus of 84.8 GPa, a shear modulus of 57.9 GPa and a density of 7.44 g/cm³. Its acoustic impedance is 34.7 MRayl.", "The three waves' speeds in km/s are 4.94, 2.58 and 2.58 along a. Over all directions they range from 2.58 to 4.94.", "Debye temperature: 319 K, from a mean speed of 3.08 km/s, which is over the single crystal's directions and weights the slowest waves most.", "Cahill's model gives 0.65 W/(m K) at 300 K for the conductivity that its lattice would have as a glass, which is roughly the least that it could have.", "Slack's formula gives 8.9 W/(m K) at 300 K, for 16 atoms in the primitive cell and a Grüneisen parameter of 1.37, which is only guessed from Poisson's ratio, 0.22. No scattering of phonons was calculated."]}, "run_times": {"this_calculation": ["PBE relaxation in a fixed cell for the elastic constants, 2 runs (16 atoms, 9×9×9 k-mesh, 4 steps): 1.7 to 1.8 min each on 16 vCPUs (AMD EPYC)."]}}